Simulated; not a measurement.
{"formula": "CaCu2S2", "space_group": "P-3m1", "property": "point defect", "of": {"defect": "interstitial Cu"}, "method": {"name": "DD-RSH-CAM supercell at one k-point, with the atoms held where r²SCAN left them after a search in PBEsol, and corrected for its size", "program": "VASP 6.6.1, with our DFT code for the band gap and the permittivities, and pydefect 0.10.1 for the correction", "known_error": "This sort of defect wasn't checked systematically, but donors' levels deeper than 0.1 eV were 0.4 eV from measured ones on average, and anion vacancies' 0.2 eV."}, "notes": ["Charges from +3 to −1 were calculated, in a supercell of 60 atoms whose images lie 10.1 Å apart. There, at one mean-value k-point, away from Γ, VASP relaxed twelve defect structures with PBEsol, and then, with r²SCAN, the best at each charge that the defect held. A relaxation stops, often at its first step in the second functional, once it is predicted to gain under 4 meV more in the first or 8 meV in the second, and that gain is counted. One that runs out of steps may have up to 50 meV left. The size correction (after Kumagai and Oba) uses a static permittivity of 12.3 to 13.0 by axis.", "Where Cu has a partly filled d or f shell, its levels are less sure, since its structures and spins come from semilocal functionals, and a hybrid too can misplace such a shell.", "Each charge's spin was chosen at a k-point that splits degenerate levels, and in PBEsol unless another came close there, so a higher one may be the true one. Only its likeliest places were calculated, so a lower one may have been missed. Only the nearest neighbours are listed, so longer bonds may be left out.", "The remaining notes are on the crystal's structure and ground state.", "r²SCAN puts Cu's and Ag's filled d levels too high, so such a compound's gap is typically 0.6 to 1.1 eV too narrow, and can close."], "caution": "The crystal's structure or ground state is in some doubt; see the notes after the results.", "values": {"host_band_gap_eV": 2.95, "stable_charges": [1, 0], "transition_levels": [{"charges": "+1/0", "above_valence_band_eV": 2.72, "below_conduction_band_eV": 0.24}]}, "structure": {"cell": {"a": 3.894, "c": 6.506}, "sites": [["Ca", "1a", 0, 0, 0], ["Cu", "2d", "1/3", "2/3", 0.3744], ["S", "2d", "1/3", "2/3", 0.7412]], "relaxed_in": "r²SCAN", "starting_structure": "a measured one from the Crystallography Open Database"}, "ground_state": {"method": "r²SCAN", "program": "our DFT code", "energy_above_hull_meV_per_atom": 17, "magnetic_order": "none"}, "notes_on_the_results": {"notes": ["VASP then ran DD-RSH-CAM on three of the defect's structures and on the perfect cell, with the atoms held. Those are the states that were stable in r²SCAN or might become so, with any other spin that lay lowest in PBEsol but that neither of the two could hold, and the hybrid hasn't tested any other charge. The valence-band top is the perfect cell's highest level, moved by r²SCAN's step from its k-point to the true top, and the gap of 3.0 eV is DD-RSH-CAM's by our DFT code. DD-RSH-CAM's share of exact exchange falls from 100% at short range to 14% at long range, which is the inverse of the crystal's electronic permittivity, and is half way between at 0.4 Å. In our tests DD-RSH-CAM gives Cu₂O its measured gap, but makes those of CuCl, CuBr and CuI 0.5 to 0.8 eV too wide.", "As the Fermi level rises through the gap, the defect's charge goes from +1 to 0. (+1/0) lies 2.72 eV above the valence-band top and 0.24 eV below the conduction-band bottom. No negative state was found to be stable in the gap (though the crossing (0/−1) lies only 0.02 eV inside the conduction band).", "Counting from the valence-band top, the study from r²SCAN's energies, in HSE06's gap of 2.4 eV, has (+1/0) at 2.26 eV; (0/−1) at 2.40 eV. That puts (+1/0) 0.16 eV and (0/−1) 0.02 eV below HSE06's conduction-band bottom.", "At a charge of +1, it has 4 S at 2.38 to 2.86 Å and 6 Cu at 2.46 to 2.73 Å, and one Cu atom has moved 0.8 Å away from it. At a charge of 0, with one unpaired electron, it has 3 S at 2.40 to 2.69 Å and 6 Cu at 2.44 to 2.63 Å, and one Cu atom has moved 0.9 Å off its site.", "The remaining notes are on the crystal's structure and ground state.", "Only estimates put some other structures of this formula higher, so one may still be lower. They rest partly on a stored DFT result in our DFT code's r²SCAN+rVV10, shifted by a fit to the scale of our DFT code's r²SCAN, and partly on a structure that a learned potential relaxed, and DFT didn't."]}, "run_times": {"this_property": ["Our DFT code, r²SCAN DFPT permittivity and Born charges with their ground state (5 atoms, 196 k-points, further k-points of its own for the field's response): 44 s on 4 vCPUs (AMD EPYC).", "Our DFT code, RPA@r²SCAN dielectric matrix at one q-point with its ground state (5 atoms, 9 k-points, 767 empty bands, 150 eV screening cutoff): 8 s on 4 vCPUs (AMD EPYC).", "Our DFT code, DD-RSH-CAM single point (5 atoms, 144 k-points): 17 s on 16 vCPUs (AMD EPYC).", "Our DFT code, DD-RSH-CAM's screened stand-in single point with band energies (5 atoms, 144 k-points, bands at 2 k-points): 25 s on 16 vCPUs (AMD EPYC).", "Our DFT code, r²SCAN single point (5 atoms, 144 k-points): 5 s on 4 vCPUs (AMD EPYC).", "Our DFT code, HSE06 single point with band energies (5 atoms, 144 k-points, bands at 2 k-points): 21 s on 16 vCPUs (AMD EPYC).", "Our DFT code, r²SCAN single point with band energies (5 atoms, 243 k-points, bands at 4 k-points): 5 s on 4 vCPUs (AMD EPYC).", "Our DFT code, r²SCAN DFPT Γ-point phonons, permittivity and Born charges with their ground state (5 atoms, 196 k-points, further k-points of its own for the field's response): 46 s on 4 vCPUs (AMD EPYC).", "pydefect, finite-size charge corrections, 13 runs: 2 to 3 s each on 4 vCPUs (AMD EPYC), summing to 31 s.", "Its runs, timed or not, include those on the perfect crystal, and the semilocal search for the defect's structures."]}}